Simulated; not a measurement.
{"formula": "OsSb2", "space_group": "Pnnm", "property": "an insulator's quasiparticle gap, as photoemission measures it", "method": {"name": "G₀W₀, starting from the crystal as relaxed in r²SCAN", "program": "dft", "settings": {"start": "HSE06"}, "as_run": ["G₀W₀ from HSE06, by the DFT code, on the structure that r²SCAN relaxed in the DFT code, with the screening's full dependence on frequency and without spin–orbit coupling or phonons."], "by_quantity": ["band gap, least direct gap: G₀W₀ from HSE06"], "in_general": "One step of many-body perturbation theory corrects a starting functional's band edges for screened exchange and correlation. Excitons, phonons and spin–orbit coupling, which usually lower absorption edges, are left out. Started from r²SCAN it averaged 0.1 eV above 24 simple solids' measured gaps, and started from HSE06 0.3, scattering by 0.2. From r²SCAN, shallow filled d levels left gaps too narrow, by 1.4 eV in CuCl and 0.5 in ZnO, probably partly because our basis is incomplete. The DFT code calculates the quasiparticle levels. Our own scripts extrapolate them in plane waves and k-points, interpolate the corrections onto the crystal's denser bands, and for heavy atoms may estimate spin–orbit coupling from its effect in r²SCAN."}, "notes": ["G₀W₀ from HSE06, by the DFT code, on the structure that r²SCAN relaxed in the DFT code, with the screening's full dependence on frequency and without spin–orbit coupling or phonons."], "values": {"band_gap_by_G₀W₀_from_HSE06_in_eV": 0.79, "least_direct_gap_by_G₀W₀_from_HSE06_in_eV": 1.25, "excess_of_the_least_direct_gap_over_the_band_gap_by_G₀W₀_from_HSE06_in_eV": 0.46}, "structure": {"cell": {"a": 5.967, "b": 6.723, "c": 3.243}, "sites": [["Os", "2a", 0, 0, 0], ["Sb", "4g", 0.1819, 0.3589, 0]], "relaxed_in": "r²SCAN", "starting_structure": "a measured one from the Crystallography Open Database"}, "notes_on_the_results": {"notes": ["Band gap by G₀W₀: 0.79 eV, indirect, from the zone-boundary point k = (0.5, 0.5, 0.5) to a point near k = (0, 0, 0.25). The least direct gap is 1.25 eV, at a point near k = (0, 0.23, 0.25). Here k is in the reciprocal axes of the conventional cell.", "In HSE06, G₀W₀'s two edge states lie 0.82 eV apart. With bare exact exchange in place of HSE06's exchange and correlation they would lie 4.9 eV apart, so screening takes back 4.1 eV. The quasiparticles' weights Z are 0.80 at the top and 0.78 at the bottom.", "Convergence: 128 k-points, with the screening and the empty bands cut off at 100 eV, give an unconverged 1.01 eV. Extrapolating the mesh, from 54 and 128 points, changes that by 0.00 eV. Extrapolating the basis, by runs with harder PAW files and cutoffs of up to 260 eV on a coarser mesh, from r²SCAN, and by a remainder that is fitted to higher cutoffs in small cells, changes it by −0.22 eV. The numerical error is about ±0.07 eV, mostly from the basis.", "Spin–orbit coupling widens r²SCAN's gap by 0.06 eV."], "on_the_method": {"caveats": ["The numerical error is about ±0.07 eV, mostly from the basis."], "uncertainty_of_the_calculation": {"band gap": "0.07 eV"}}}, "run_times": {"this_calculation": ["G₀W₀@HSE06 quasiparticle energies with their ground state, 2 runs (6 atoms, 341 bands, 100 eV screening cutoff): 27 s (54 k-points) and 33 s (128 k-points) on 16 vCPUs.", "G₀W₀@r²SCAN quasiparticle energies with their ground state, 4 runs (6 atoms, 6 k-points): from 7 s (341 bands, 100 eV screening cutoff) to 47 s (1,296 bands, 260 eV screening cutoff) on 4 vCPUs (Intel Xeon), summing to 83 s.", "r²SCAN single point with band energies, 2 runs (6 atoms, 168 k-points): 9 s (bands at 2 k-points) and 10 s (bands at 38 k-points) on 4 vCPUs (Intel Xeon).", "r²SCAN+SOC single point with band energies (6 atoms, 108 k-points, with a search for the band edges over many further k-points): 9 s on 16 vCPUs (AMD EPYC).", "Together these used 25 vCPU-minutes."]}}